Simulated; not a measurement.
{"series": "Ions by the loss of Br from IrOₙBr2, in the gas", "what_changes": "the number of O ligands, n", "about": "These values are gathered from the members' own records, and the series may have further members that aren't given here. A pair of members is compared in the methods that have both. The methods disagree on it if two put it in opposite orders, each by more than any stated margin, and it's otherwise too close to tell if one is within that margin. Signs are counted likewise. A percentage is null where the mean size is within the margin. Agreement between methods doesn't show that they're right.", "quantities": [{"quantity": "the threshold at 0 K of dissociative attachment, with the electron on what is lost, in eV", "methods_and_checks": ["A threshold is the least energy that an electron has to bring for the parts at rest, with no barrier or resonance calculated, and a negative one means that the step gives out energy. Single points in PySCF, in a triple-zeta basis with diffuse functions (quadruple zeta for CCSD(T)), on ωB97X-D3(BJ) structures, with a shared spin–orbit shift and, unless the value is vertical, zero-point energy. A member may never have been made. Each ion has the lowest form that any start reached. Other isomers weren't searched for, and may lie lower. Thresholds of attachment aren't checked against measurements."], "members": [{"member": "e⁻ + IrBr2 → IrBr + Br⁻", "ωB97M-V": 0.04, "PBE0-D3(BJ)": 0.23, "r²SCAN-D4": 0.35, "B2GP-PLYP-D3(BJ)": 0.15, "CCSD(T)": 0.15}, {"member": "e⁻ + IrOBr2 → IrOBr + Br⁻", "note": "In the reference determinant of CCSD(T), IrOBr is a mixture of spins (⟨S²⟩ is 0.41, against 0.00 for a pure singlet), which makes CCSD(T) less sure.", "ωB97M-V": -0.72, "PBE0-D3(BJ)": -0.46, "r²SCAN-D4": -0.43, "B2GP-PLYP-D3(BJ)": -0.64, "CCSD(T)": -0.84}, {"member": "e⁻ + IrO2Br2 → IrO2Br + Br⁻", "note": "In the reference determinant of B2GP-PLYP-D3(BJ), IrO2Br2 is a mixture of spins (⟨S²⟩ is 0.98, against 0.75 for a pure doublet), which makes B2GP-PLYP-D3(BJ) less sure.", "ωB97M-V": -2.43, "PBE0-D3(BJ)": -2.17, "r²SCAN-D4": -2.04, "B2GP-PLYP-D3(BJ)": -2.69, "CCSD(T)": -2.56}], "agreement": {"margin": 0.05, "all methods": {"on_each_member's_sign": {"agree": 2, "disagree": 0, "too_close_to_tell": 1}, "on_each_pair's_order": {"agree": 3, "disagree": 0}}, "PBE0-D3(BJ) against ωB97M-V": {"on_each_member's_sign": {"agree": 2, "disagree": 0, "too_close_to_tell": 1}, "on_each_pair's_order": {"agree": 3, "disagree": 0}, "mean_difference": 0.237, "mean_absolute_difference_as_percent_of_the_mean_size": 22.3, "mean_absolute_difference_in_changes_between_members_as_percent_of_their_mean_size": 2.8}, "r²SCAN-D4 against ωB97M-V": {"on_each_member's_sign": {"agree": 2, "disagree": 0, "too_close_to_tell": 1}, "on_each_pair's_order": {"agree": 3, "disagree": 0}, "mean_difference": 0.33, "mean_absolute_difference_as_percent_of_the_mean_size": 31.0, "mean_absolute_difference_in_changes_between_members_as_percent_of_their_mean_size": 4.0}, "B2GP-PLYP-D3(BJ) against ωB97M-V": {"on_each_member's_sign": {"agree": 2, "disagree": 0, "too_close_to_tell": 1}, "on_each_pair's_order": {"agree": 3, "disagree": 0}, "mean_difference": -0.0233, "mean_absolute_difference_as_percent_of_the_mean_size": 14.1, "mean_absolute_difference_in_changes_between_members_as_percent_of_their_mean_size": 15.0}, "CCSD(T) against ωB97M-V": {"on_each_member's_sign": {"agree": 2, "disagree": 0, "too_close_to_tell": 1}, "on_each_pair's_order": {"agree": 3, "disagree": 0}, "mean_difference": -0.0467, "mean_absolute_difference_as_percent_of_the_mean_size": 11.3, "mean_absolute_difference_in_changes_between_members_as_percent_of_their_mean_size": 9.7}}}, {"quantity": "the threshold at 0 K of dissociative ionisation, in eV", "methods_and_checks": ["A threshold is the least energy that an electron has to bring for the parts at rest, with no barrier or resonance calculated, and a negative one means that the step gives out energy. Single points in PySCF, in a triple-zeta basis with diffuse functions (quadruple zeta for CCSD(T)), on ωB97X-D3(BJ) structures, with a shared spin–orbit shift and, unless the value is vertical, zero-point energy. A member may never have been made. Each ion has the lowest form that any start reached. Other isomers weren't searched for, and may lie lower. The check that follows covers only the members that are marked as within it. On 16 measured thresholds of dissociative ionisation (of halomethanes, three hydrides and three carbonyls), ωB97M-V is off by a mean of 0.25 eV (2.1%), which passes the limit of 3% that was set beforehand, as do its trends."], "members": [{"member": "e⁻ + IrBr2 → IrBr⁺ + Br + 2 e⁻", "ωB97M-V": 12.17, "PBE0-D3(BJ)": 12.29, "r²SCAN-D4": 12.46, "B2GP-PLYP-D3(BJ)": 12.23, "CCSD(T)": 12.22}, {"member": "e⁻ + IrOBr2 → IrOBr⁺ + Br + 2 e⁻", "note": "In the reference determinant of CCSD(T), IrOBr⁺ is a mixture of spins (⟨S²⟩ is 0.95, against 0.75 for a pure doublet), which makes CCSD(T) and B2GP-PLYP-D3(BJ) less sure.", "ωB97M-V": 12.33, "PBE0-D3(BJ)": 12.48, "r²SCAN-D4": 12.53, "B2GP-PLYP-D3(BJ)": 12.51, "CCSD(T)": 12.28}, {"member": "e⁻ + IrO2Br2 → IrO2Br⁺ + Br + 2 e⁻", "note": "In the reference determinant of B2GP-PLYP-D3(BJ), IrO2Br2 is a mixture of spins (⟨S²⟩ is 0.98, against 0.75 for a pure doublet), which makes B2GP-PLYP-D3(BJ) less sure.", "ωB97M-V": 11.08, "PBE0-D3(BJ)": 11.17, "r²SCAN-D4": 11.12, "B2GP-PLYP-D3(BJ)": 10.61, "CCSD(T)": 10.84}], "agreement": {"margin": 0.05, "all methods": {"on_each_member's_sign": {"agree": 3, "disagree": 0}, "on_each_pair's_order": {"agree": 3, "disagree": 0}}, "PBE0-D3(BJ) against ωB97M-V": {"on_each_member's_sign": {"agree": 3, "disagree": 0}, "on_each_pair's_order": {"agree": 3, "disagree": 0}, "mean_difference": 0.12, "mean_absolute_difference_as_percent_of_the_mean_size": 1.0, "mean_absolute_difference_in_changes_between_members_as_percent_of_their_mean_size": 4.8}, "r²SCAN-D4 against ωB97M-V": {"on_each_member's_sign": {"agree": 3, "disagree": 0}, "on_each_pair's_order": {"agree": 3, "disagree": 0}, "mean_difference": 0.177, "mean_absolute_difference_as_percent_of_the_mean_size": 1.5, "mean_absolute_difference_in_changes_between_members_as_percent_of_their_mean_size": 20.0}, "B2GP-PLYP-D3(BJ) against ωB97M-V": {"on_each_member's_sign": {"agree": 3, "disagree": 0}, "on_each_pair's_order": {"agree": 3, "disagree": 0}, "mean_difference": -0.0767, "mean_absolute_difference_as_percent_of_the_mean_size": 2.0, "mean_absolute_difference_in_changes_between_members_as_percent_of_their_mean_size": 52.0}, "CCSD(T) against ωB97M-V": {"on_each_member's_sign": {"agree": 3, "disagree": 0}, "on_each_pair's_order": {"agree": 3, "disagree": 0}, "mean_difference": -0.08, "mean_absolute_difference_as_percent_of_the_mean_size": 1.0, "mean_absolute_difference_in_changes_between_members_as_percent_of_their_mean_size": 23.2}}}, {"quantity": "the threshold at 0 K of dissociative attachment, with the electron on what remains, in eV", "methods_and_checks": ["A threshold is the least energy that an electron has to bring for the parts at rest, with no barrier or resonance calculated, and a negative one means that the step gives out energy. Single points in PySCF, in a triple-zeta basis with diffuse functions (quadruple zeta for CCSD(T)), on ωB97X-D3(BJ) structures, with a shared spin–orbit shift and, unless the value is vertical, zero-point energy. A member may never have been made. Each ion has the lowest form that any start reached. Other isomers weren't searched for, and may lie lower. Thresholds of attachment aren't checked against measurements."], "members": [{"member": "e⁻ + IrBr2 → IrBr⁻ + Br", "note": "The doublet of IrBr⁻ lies too close to its quartet to be sure of its spin.", "ωB97M-V": 1.44, "PBE0-D3(BJ)": 1.57, "r²SCAN-D4": 1.65, "B2GP-PLYP-D3(BJ)": 1.45, "CCSD(T)": 1.36}, {"member": "e⁻ + IrOBr2 → IrOBr⁻ + Br", "note": "The spin–orbit shift, which is only rough for a transition metal's ions, is 0.36 eV for this value. The quartet of IrOBr⁻ lies too close to its doublet to be sure of its spin. Its own record has more doubts.", "ωB97M-V": -0.22, "PBE0-D3(BJ)": 0.12, "r²SCAN-D4": 0.29, "B2GP-PLYP-D3(BJ)": 0.17, "CCSD(T)": -0.21}, {"member": "e⁻ + IrO2Br2 → IrO2Br⁻ + Br", "note": "In the reference determinant of B2GP-PLYP-D3(BJ), IrO2Br2 is a mixture of spins (⟨S²⟩ is 0.98, against 0.75 for a pure doublet), which makes B2GP-PLYP-D3(BJ) less sure.", "ωB97M-V": -1.94, "PBE0-D3(BJ)": -1.54, "r²SCAN-D4": -1.23, "B2GP-PLYP-D3(BJ)": -1.79, "CCSD(T)": -1.78}], "agreement": {"margin": 0.05, "all methods": {"on_each_member's_sign": {"agree": 2, "disagree": 1}, "on_each_pair's_order": {"agree": 3, "disagree": 0}}, "PBE0-D3(BJ) against ωB97M-V": {"on_each_member's_sign": {"agree": 2, "disagree": 1}, "on_each_pair's_order": {"agree": 3, "disagree": 0}, "mean_difference": 0.29, "mean_absolute_difference_as_percent_of_the_mean_size": 24.2, "mean_absolute_difference_in_changes_between_members_as_percent_of_their_mean_size": 8.0}, "r²SCAN-D4 against ωB97M-V": {"on_each_member's_sign": {"agree": 2, "disagree": 1}, "on_each_pair's_order": {"agree": 3, "disagree": 0}, "mean_difference": 0.477, "mean_absolute_difference_as_percent_of_the_mean_size": 39.7, "mean_absolute_difference_in_changes_between_members_as_percent_of_their_mean_size": 14.8}, "B2GP-PLYP-D3(BJ) against ωB97M-V": {"on_each_member's_sign": {"agree": 2, "disagree": 1}, "on_each_pair's_order": {"agree": 3, "disagree": 0}, "mean_difference": 0.183, "mean_absolute_difference_as_percent_of_the_mean_size": 15.3, "mean_absolute_difference_in_changes_between_members_as_percent_of_their_mean_size": 11.2}, "CCSD(T) against ωB97M-V": {"on_each_member's_sign": {"agree": 3, "disagree": 0}, "on_each_pair's_order": {"agree": 3, "disagree": 0}, "mean_difference": 0.03, "mean_absolute_difference_as_percent_of_the_mean_size": 6.9, "mean_absolute_difference_in_changes_between_members_as_percent_of_their_mean_size": 7.1}}}]}